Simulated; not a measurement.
{"formula": "SrLaCuRuO6", "space_group": "Pc", "property": "Mössbauer parameters", "of": {"nucleus": "99Ru"}, "method": {"name": "r²SCAN", "program": "dft", "known_error": "In our tests its isomer shifts missed 11 measured ones by 0.06 mm/s on average, of a range of 1.9."}, "notes": ["The parameters are for atoms at rest. Velocities are for the γ ray of 89.4 keV. They are calculated without the U, on the structure and in the magnetic order that r²SCAN+U gave. The coupling is eQVzz, for the excited level's tabulated quadrupole moment Q of +231 mb (Stone, IAEA, INDC(NDS)-0833, 2021).", "The hyperfine field rests on the calculated magnetic order, leaves out its orbital and dipolar parts, which can be as large, and isn't given as a value. In our tests on two oxides, with parallel spins, it was 0.9 and 2.9 times the measured one.", "The isomer shift is against Ru metal, from the density at the nucleus by a straight line that is fitted to the measured shifts of 11 sites. Four of those are complex ions, which we calculated in salts of our own choice. We haven't compared this nucleus's calculated couplings with measured ones.", "The gradients are those of the magnetic state, whose order, uneven filling of the orbitals or slight distortion can give a site a gradient or an asymmetry that the structure's symmetry forbids.", "The gradient at Ru depends on how its open d shell is filled, which spin–orbit coupling, left out here, can change. In our tests on four salts of Fe with nearly degenerate d orbitals, the splittings were mostly 1.6 to 3 times too large.", "The remaining notes are on the crystal's structure and ground state.", "r²SCAN+U can choose the wrong magnetic order, or give one to a crystal that really has none.", "Where Cu is beyond divalent, the gap and the moments can be false: r²SCAN with a U gave both to LaCuO₃, whose films are paramagnetic metals (Wang et al., arXiv:2504.07369, 2025)."], "caution": "The crystal's structure or ground state is in some doubt; see the notes after the results.", "structure": {"cell": {"a": 5.672, "b": 5.702, "c": 9.47, "beta": 126.37}, "sites": [["Sr", "2a", 0, 0.2172, 0], ["La", "2a", 0.4914, 0.2923, 0.5004], ["Cu", "2a", 0.7481, 0.2441, 0.251], ["Ru", "2a", 0.2471, 0.247, 0.7492], ["O", "2a", 0.0146, 0.4583, 0.7841], ["O", "2a", 0.0924, 0.0294, 0.291], ["O", "2a", 0.4174, 0.4849, 0.2123], ["O", "2a", 0.4811, 0.0485, 0.7087], ["O", "2a", 0.5624, 0.2682, 1.001], ["O", "2a", 0.9135, 0.2342, 0.4987]], "relaxed_in": "r²SCAN+U (U = 3 eV on Cu)", "starting_structure": "a calculated one from the Materials Project"}, "values": {"sites": {"Ru": {"isomer_shift_mm_per_s": 0.02, "quadrupole_coupling_mm_per_s": 0.33, "Vzz_1e21_V_per_m2": 4.3, "asymmetry": 0.15, "Vzz_axis": "towards a neighbouring O", "contact_hyperfine_field_T": null}}}, "ground_state": {"method": "r²SCAN+U", "program": "dft", "energy_above_hull_meV_per_atom": 0, "magnetic_order": "antiferromagnetic"}, "notes_on_the_results": {"notes": ["At Ru the calculation gives a contact hyperfine field of size 47.3 T.", "By Löwdin's projections, Ru's d orbitals hold 6.01 electrons, and dxy + dx²−y² − (dxz + dyz)/2 − dz² is +0.03, with z along the axis of Vzz. These counts move charge from anions to cations, so they compare only between sites with like neighbours, and to about 0.03 electron. A positive imbalance makes Vzz more positive, but uneven p orbitals, which aren't counted, often outweigh it.", "The remaining notes are on the crystal's structure and ground state.", "The electrons with a U may settle in several states, and this is the lowest that a search found in this cell.", "The crystal has moments on Ru, which has no U, and in our tests on such compounds the gap in r²SCAN+U was typically a third of HSE06's.", "The ground state leaves out spin–orbit coupling, which is strong on Ru, and can change or remove the moments, and with them the order and any gap."]}, "run_times": {"this_property": ["r²SCAN single point, 3 runs (40 atoms, spin-polarised): from 55 s (16 k-points) to 2.4 min (75 k-points) on 16 vCPUs (AMD EPYC), summing to 5.5 min.", "r²SCAN single point with electric field gradients (40 atoms, 75 k-points, spin-polarised): 2.1 min on 16 vCPUs (AMD EPYC).", "Together these used 2.0 vCPU-hours."]}}